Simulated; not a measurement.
{"title": "Cr dissolved in HfB₂", "series": ["Cr in conducting borides, oxides and phosphides, between the sites", "Cr in conducting borides, oxides and phosphides, on a metal's site", "Guests in HfB₂, between the sites", "Guests in HfB₂, on the Hf site"], "method": "Plane-wave PAW DFT in our DFT code, in a neutral periodic cell of the ideal crystal, of fixed size, at 0 K, with no zero-point energy or spin–orbit coupling. The learned potential PET-OMat-S 1.0 proposed starting structures, and gives none of the values. r²SCAN relaxed them with quicker settings: a 2×2×2 k-mesh, a smearing of 0.2 eV, coarser grids, larger cores for a host's late metals, and plane waves that fade out around 390 eV. r²SCAN's energies are single points at those structures, on a 5×5×5 mesh (interpolated from a coarser one) with that cutoff at 510 eV and a search for lower electronic and magnetic states, and are extrapolated from a smearing of 0.1 eV to none. PBEsol, RPBE and optB86b-vdW gave single points on the coarse mesh, with spin only where r²SCAN has moments and with those structures stretched to each one's own lattice, and take r²SCAN's correction for the mesh.", "definitions": "A solution energy is that of putting one guest atom in the crystal, and is positive where that costs energy. The guest comes from body-centred cubic Cr, begun antiferromagnetic, whose atoms' moments, in μB, are 2.5 in r²SCAN, 0.0 in PBEsol, 1.4 in RPBE and 0.8 in optB86b-vdW. A removed host atom goes to a reservoir at either of two limits. Each is where the host meets that pure element (hexagonal close-packed Hf; α-rhombohedral B) or, if that comes first, where the other element's vacancies cost nothing. Each method has its own limits, which are named as in r²SCAN. These are outer bounds, which ignore antisites, the host's other compounds and any that the guest would form. A relaxation volume is by how much the defect would swell the crystal at a fixed shape (which the bulk modulus also assumes), from the cell's pressure. The strain energy is roughly what that swelling would take off the solution energy, and hasn't been taken off. A route's highest saddle includes the making of any vacancy, and so is its activation energy in equilibrium, along its easiest direction. Routes and sites that aren't listed aren't compared, and may be lower.", "known_errors": "These solution energies haven't been checked against measurements. Interstitials' barriers in compounds haven't been checked against measurements. In compounds, activation energies were on average 51% off the measured ones, and 9 of 10 were too high. That misses our mark for the values. In tests, a final mesh 1.6 times as dense moved 9 solution energies by 0.03 eV on average (0.9% of their size, and 0.06 eV at most). Cells of twice the size moved 15 solution energies by 0.05 eV on average (1.4% of their size, and 0.19 eV at most). VASP in our DFT code's place moved 9 solution energies by 0.01 eV on average (0.3% of their size, and 0.03 eV at most).", "doubts": ["Some of these results are doubtful; see the notes after them."], "host": {"name": "HfB₂", "structure": "AlB₂ type", "space_group": "P6/mmm (191)", "r²SCAN lattice constants, Å": [3.137, 3.137, 3.479], "r²SCAN bulk modulus, GPa": 258, "supercell": "192 sites, at least 12.55 Å from their images", "formation energy, eV per atom": {"r²SCAN": -1.07, "PBEsol": -1.08, "RPBE": -0.98, "optB86b-vdW": -1.04}, "r²SCAN mean Bader charges, e": {"Hf": 1.7, "B": -0.85}, "r²SCAN chemical potentials, in eV from the pure elements'": {"Hf-rich": {"Hf": 0.0, "B": -1.6}, "B-rich": {"Hf": -3.21, "B": 0.0}}}, "sites": {"on the Hf site": {"solution energy, eV": {"against pure Hf": {"r²SCAN": 3.23, "PBEsol": 3.42, "RPBE": 3.04, "optB86b-vdW": 3.3}, "Hf-rich": {"r²SCAN": 3.23, "PBEsol": 3.42, "RPBE": 3.04, "optB86b-vdW": 3.3}, "B-rich": {"r²SCAN": 0.02, "PBEsol": 0.19, "RPBE": 0.11, "optB86b-vdW": 0.18}}, "agreement": "r²SCAN, PBEsol, RPBE and optB86b-vdW put its value against pure Hf from 3.04 to 3.42 eV, a spread of 12% of r²SCAN's value.", "in r²SCAN": {"guest's nearest atoms' distances, Å": {"B": [2.49, 2.49, 2.49, 2.49, 2.49, 2.49, 2.49, 2.49, 2.49, 2.49, 2.49, 2.49], "Hf": [3.12, 3.12, 3.12, 3.12, 3.12, 3.12]}, "guest's Bader charge, e": 1.06, "guest's Bader volume, Å³": 9.8, "guest's moment, μB": 2.66, "relaxation volume, Å³": -3.5, "those distances in the perfect crystal, Å": {"B": [2.51, 2.51, 2.51, 2.51, 2.51, 2.51, 2.51, 2.51, 2.51, 2.51, 2.51, 2.51], "Hf": [3.14, 3.14, 3.14, 3.14, 3.14, 3.14]}, "guest's distance from the site, Å": 0.0, "largest move of a host atom, Å": 0.03, "strain energy of the fixed cell, eV": 0.01, "atoms around the guest (x y z from it, Å)": "B 0.00 -1.79 1.72; B 0.00 1.79 -1.72; B -1.55 0.89 -1.72; B 0.00 -1.79 -1.72; B 0.00 1.79 1.72; B -1.55 0.89 1.72; B 1.55 -0.90 -1.72; B 1.55 -0.90 1.72; B -1.55 -0.90 -1.73; B 1.55 0.90 -1.73; B 1.55 0.90 1.73; B -1.55 -0.90 1.73; Hf -3.12 0.00 0.00; Hf -1.56 -2.71 0.00; Hf 1.56 2.71 0.00; Hf 3.12 0.00 0.00; Hf 1.56 -2.71 0.00; Hf -1.56 2.71 0.00; Hf 0.00 0.00 -3.49; Hf 0.00 0.00 3.49"}}, "added, as an interstitial": {"solution energy, eV": {"r²SCAN": 10.16, "PBEsol": 10.21, "RPBE": 9.56, "optB86b-vdW": 9.87}, "agreement": "r²SCAN, PBEsol, RPBE and optB86b-vdW put it from 9.56 to 10.21 eV, a spread of 6% of r²SCAN's value.", "in r²SCAN": {"form": "The guest is on a site of B, 0.11 Å from its centre. Empty or shared site: B (1.7 Å from the guest). An atom of B (2.0 Å from the guest) lies off the sites, 1.47 Å from an atom of B. An atom of B (2.0 Å from the guest) lies off the sites, 1.47 Å from an atom of B.", "guest's nearest atoms' distances, Å": {"B": [1.95, 1.95, 2.03, 2.03]}, "guest's moment, μB": 2.04, "relaxation volume, Å³": 25.9, "guest's moment in the other methods, μB": {"PBEsol": 0.95, "RPBE": 1.34, "optB86b-vdW": 1.03}, "atoms around the guest (x y z from it, Å)": "B -0.74 1.81 0.00; B 0.74 1.81 0.00; B 1.71 -1.09 0.00; B -1.71 -1.09 0.00; Hf 1.69 0.78 -1.82; Hf 1.69 0.78 1.82; Hf -1.69 0.78 -1.82; Hf -1.69 0.78 1.82; Hf 0.00 -1.94 -1.76; Hf 0.00 -1.94 1.76; B 3.22 -0.13 0.00; B -3.22 -0.13 0.00; B -1.61 -2.84 0.00; B 1.61 -2.85 0.00; B -1.91 2.77 0.00; B 1.91 2.77 0.00; B 0.00 -0.11 -3.48; B 0.00 -0.11 3.48", "strain energy of the fixed cell, eV": 0.29}}}, "compared": {"Hf-rich": {"lowest of these sites": {"r²SCAN": "Hf site", "PBEsol": "Hf site", "RPBE": "Hf site", "optB86b-vdW": "Hf site"}, "each route's highest saddle over the guest on its lowest site, eV": {"as an interstitial": {"r²SCAN": 8.68, "PBEsol": 8.03, "RPBE": 8.31, "optB86b-vdW": 8.0}, "by Hf vacancies": {"r²SCAN": 10.12, "PBEsol": 10.53, "RPBE": 9.48, "optB86b-vdW": 10.0}}, "lowest of these routes": {"r²SCAN": "as an interstitial", "PBEsol": "as an interstitial", "RPBE": "as an interstitial", "optB86b-vdW": "as an interstitial"}}, "B-rich": {"lowest of these sites": {"r²SCAN": "Hf site", "PBEsol": "Hf site", "RPBE": "Hf site", "optB86b-vdW": "Hf site"}, "each route's highest saddle over the guest on its lowest site, eV": {"as an interstitial": {"r²SCAN": 11.89, "PBEsol": 11.27, "RPBE": 11.24, "optB86b-vdW": 11.13}, "by Hf vacancies": {"r²SCAN": 6.91, "PBEsol": 7.3, "RPBE": 6.55, "optB86b-vdW": 6.87}}, "lowest of these routes": {"r²SCAN": "by Hf vacancies", "PBEsol": "by Hf vacancies", "RPBE": "by Hf vacancies", "optB86b-vdW": "by Hf vacancies"}}}, "notes_on_the_results": {"doubts": ["The route as an interstitial has doubts, which its own record lists.", "The route by Hf vacancies has doubts, which its own record lists."]}, "run_times": ["r²SCAN relaxation of the perfect supercell, in our DFT code (192 atoms): 156 s on 16 vCPUs (AMD EPYC).", "r²SCAN single points at the full cutoff, on the fine mesh with a search for lower electronic states, and on the coarse mesh, in our DFT code (192 atoms): 984 s on 32 vCPUs (AMD EPYC).", "single points in PBEsol, RPBE, optB86b-vdW, in our DFT code (192 atoms): 510 s on 8 vCPUs (AMD EPYC).", "relaxations of a reference crystal or molecule in each functional, in our DFT code, 8 runs (2 to 36 atoms): 9 to 60 s each on 8 vCPUs (AMD EPYC, Intel Xeon).", "a search for single sites' forms with the learned potential PET-OMat-S 1.0, which only proposes structures (192 atoms): 119 s on 4 vCPUs (AMD EPYC).", "r²SCAN relaxations of one site, in our DFT code (192 atoms): 1,257 s on 8 vCPUs (AMD EPYC 9755).", "r²SCAN single points at the full cutoff, on the fine mesh with a search for lower electronic states, and on the coarse mesh, in our DFT code, 5 runs (192 to 193 atoms): 44 to 91 s each on one H100.", "single points in PBEsol, RPBE, optB86b-vdW, in our DFT code, 2 runs (192 to 193 atoms): 55 to 142 s each on one H100.", "a search for forms and paths with the learned potential PET-OMat-S 1.0, which only proposes structures (193 atoms): 1,532 s on 8 vCPUs (Intel Xeon).", "a stretch of the search for the lowest path, which is many r²SCAN relaxations and elastic bands, in our DFT code, 2 runs (193 atoms): 5 to 2,718 s each on one H100."]}